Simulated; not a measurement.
{"formula": "TiPdSb", "space_group": "F-43m", "property": "Mössbauer parameters", "of": {"nucleus": "121Sb"}, "method": {"name": "r²SCAN", "program": "dft", "known_error": "In our tests its isomer shifts missed 16 measured ones by 0.5 mm/s on average, and its quadrupole couplings missed 83 measured ones of various elements, three of them Sb's, by 10% in the median."}, "notes": ["The parameters are for atoms at rest. Velocities are for the γ ray of 37.13 keV. The coupling is eQVzz, for the ground level's tabulated quadrupole moment Q of −543 mb (Stone, IAEA, INDC(NDS)-0833, 2021).", "The hyperfine field rests on the calculated magnetic order, leaves out its orbital and dipolar parts, and isn't given as a value. At Sb in Pd₂MnSb it was 15% too large (Phys. Rev. C 13, OSTI 7362589).", "The isomer shift is against InSb, from the density at the nucleus by a straight line that is fitted to the measured shifts of 16 sites. In our tests that line put InSb itself at +0.47 mm/s, and not at zero. How well it ranks similar crystals hasn't been tested.", "Spin–orbit coupling is left out, which can move the gradients at and beside Sb. In our tests it moved some heavy elements' by next to nothing, and Bi's in Bi₂Se₃ by over half.", "The gradients are those of the magnetic state, whose order, uneven filling of the orbitals or slight distortion can give a site a gradient or an asymmetry that the structure's symmetry forbids.", "The remaining notes are on the crystal's structure and ground state.", "r²SCAN can give a metal moments that are too large, or that the real one lacks, and can choose the wrong order."], "caution": "The crystal's structure or ground state is in some doubt; see the notes after the results.", "values": {"sites": {"Sb": {"isomer_shift_mm_per_s": 2.18, "quadrupole_coupling_mm_per_s": 0.33, "Vzz_1e21_V_per_m2": -0.74, "asymmetry": 0, "Vzz_axis": "along ⟨111⟩ (towards a neighbouring Pd)", "contact_hyperfine_field_T": null}}}, "structure": {"cell": {"a": 6.226}, "sites": [["Ti", "4a", 0, 0, 0], ["Pd", "4c", 0.25, 0.25, 0.25], ["Sb", "4b", 0.5, 0.5, 0.5]], "relaxed_in": "r²SCAN", "starting_structure": "a calculated one from the Alexandria database"}, "ground_state": {"method": "r²SCAN", "program": "dft", "energy_above_hull_meV_per_atom": 82, "magnetic_order": "antiferromagnetic", "kind_of_order_is_decided_in_this_method": false}, "notes_on_the_results": {"notes": ["At Sb the calculation gives a contact hyperfine field of size 5.0 T.", "By Löwdin's projections, Sb's valence shell holds 1.58 s and 3.88 p electrons, of which the p orbital along the axis of Vzz holds 1.30 electrons, and the two across it 1.29 each on average. These counts move charge from anions to cations, so they compare only between sites with like neighbours, and to about 0.03 electron. In our tests an imbalance of under 0.2 electron followed the gradient poorly. In a few test crystals an s electron was worth about −19 mm/s of shift, and a p electron +1.", "The structure's symmetry would allow no gradient at Sb, but the magnetic order, or a distortion too slight to be shown, breaks that symmetry.", "The remaining notes are on the crystal's structure and ground state.", "Another structure of this formula, one built by analogy with a form of ZrPdSb, in space group Pnma, lies 8 meV per atom below the crystal.", "The magnetic order is undecided, since the lowest states are too close to rank with confidence.", "In its magnetic order, a distortion strains the crystal by up to 1.0% and shifts atoms by up to 0.01 Å, which is averaged out in the structure that is given."]}, "run_times": {"this_property": ["r²SCAN single point with electric field gradients, 2 runs (6 atoms, spin-polarised): 51 s (1,728 k-points) and 98 s (4,000 k-points) on 16 vCPUs (Intel Xeon).", "r²SCAN single point (6 atoms, 2,048 k-points, spin-polarised): 69 s on 16 vCPUs (Intel Xeon).", "Together these used 58 vCPU-minutes."]}}